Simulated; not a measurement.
{"material": "amorphous Nb₅₈Ti₃₂Zr₁₀ oxide", "family": "optical oxide films and glasses", "design": {"base": "Nb", "second": "Zr", "second_percent": 10, "third": "Ti", "third_percent": 32, "fourth": null, "fourth_percent": 0}, "nominal_atomic_percent": {"Nb": 17.63, "O": 69.6, "Ti": 9.73, "Zr": 3.04}, "method": "One cell of this glass, which learned potentials quenched from the melt and DFT then relaxed. One cell's values scatter about the glass's. Springs kept the hot anions from pairing. So fast a quench leaves more disorder than a real glass has, and the composition may really crystallise or unmix. VASP then calculated the cells in r²SCAN+rVV10 at one k-point, without spin. A cell counts as relaxed if no force is over 0.15 eV/Å. A learned potential proposes how the ions follow a strain or a field, and directions in which it slides are pinned. That can leave one cell's modulus a fifth too high. The moduli are Voigt's averages, an upper bound. Neighbours are counted within 1.32 times the cation's usual distance to its three nearest anions, and their means are over the cations. The mean bond length averages each kind of bond's median. The formation energy is from the elements' crystals and molecules, whose runs had their own cutoff and k-meshes, with no correction. The electrons' responses are plain r²SCAN's. The spectrum is of independent electrons on a finer mesh, with the empty bands raised by HSE06's shift. Tauc's line is fitted where α is 30,000 to 200,000 per cm, and no gap is given where it ends well below the cells' lowest transitions. The index is at 633 nm, from ε∞ in a finite field, with that spectrum's dispersion.", "check_against_measurements": {"summary": "Against measurements on dense films and bulk glasses of oxides and oxynitrides, this method's mean error, and its root-mean-square error in a change, were: density 1% low and 5% (45 cases); Young's modulus 18% low and 21% (29 cases); index 1% high and 3% (34 cases); dielectric constant κ 3% low and 37% (76 cases); Tauc gap 13% low and 23% (31 cases, and 1 with no value). Over amorphous materials of all sorts, they were 1% high and 2% for 50 bond lengths, and 1% high and 13% for 53 coordination numbers. No formation energy or thermal conductivity was compared.", "properties": {"density": {"bar": "met", "least_change_taken_as_resolved": "12%"}, "Young's modulus": {"bar": "missed, with an error in a change of 21% (23% among films), against a bar of 11% and 64% for predicting no change", "least_change_taken_as_resolved": "26%"}, "refractive index": {"bar": "missed, with an error in a change of 4.1% among films, against a bar of 3.5% and 19% for predicting no change", "least_change_taken_as_resolved": "7%"}, "dielectric constant κ": {"bar": "missed, with an error in a change of 37% (45% among films), against a bar of 15% and 90% for predicting no change", "least_change_taken_as_resolved": "57%"}, "Tauc gap": {"bar": "missed, with an error in a change of 23%, against a bar of 9% and 39% for predicting no change", "least_change_taken_as_resolved": "26%"}, "mean bond length": {"bar": "missed, with an error in a change of 2.7% among films, against a bar of 2% and 22% for predicting no change", "least_change_taken_as_resolved": "4%"}, "mean coordination number": {"bar": "missed, with an error in a change of 13% (15% among films), against a bar of 10% and 69% for predicting no change", "least_change_taken_as_resolved": "17%"}}}, "atoms_in_the_cell": {"Nb": 18, "O": 71, "Ti": 10, "Zr": 3}, "density_g_per_cm3": 4.395, "youngs_modulus_gpa": 97.819, "mean_coordination": 5.645, "mean_bond_length_angstrom": 1.963, "formation_energy_ev_per_atom": -3.066, "bulk_modulus_gpa": 76.347, "shear_modulus_gpa": 38.019, "failures": [], "structure_from_the_learned_potential": {"cubic_cell_side_angstrom": 11.002, "positions_angstrom": {"Nb": [[3.926, 7.863, 0.255], [8.47, 4.904, 3.412], [3.247, 8.384, 8.211], [8.829, 7.616, 1.706], [1.612, 1.689, 4.476], [4.49, 5.042, 9.785], [8.036, 9.903, 8.592], [5.658, 5.569, 6.908], [7.052, 2.505, 5.425], [1.712, 2.815, 10.583], [10.133, 0.444, 6.004], [9.376, 3.282, 9.51], [0.692, 9.207, 0.153], [5.759, 1.23, 2.108], [4.138, 0.842, 7.248], [4.003, 4.37, 3.503], [3.681, 10.266, 4.44], [0.923, 7.806, 4.851]], "O": [[9.909, 6.145, 2.444], [6.668, 8.997, 7.844], [6.917, 1.374, 3.869], [2.712, 0.659, 3.356], [5.33, 3.406, 10.111], [5.642, 1.486, 6.288], [10.794, 7.572, 0.651], [10.0, 0.899, 2.267], [4.847, 0.717, 0.514], [8.463, 6.132, 7.791], [3.22, 2.431, 7.409], [9.428, 5.073, 4.988], [8.729, 0.147, 7.476], [0.969, 9.883, 1.911], [2.74, 1.391, 9.959], [9.633, 2.137, 0.111], [10.614, 8.494, 3.787], [4.985, 5.867, 3.094], [9.088, 3.555, 2.393], [7.492, 8.536, 3.123], [6.965, 3.989, 4.177], [2.616, 4.707, 2.422], [1.25, 8.712, 9.268], [0.358, 2.945, 9.37], [4.858, 2.845, 2.693], [3.151, 10.387, 8.337], [7.701, 2.406, 9.189], [6.927, 9.869, 5.44], [7.047, 1.98, 0.814], [9.052, 4.929, 10.216], [7.502, 10.85, 10.117], [10.634, 7.309, 6.216], [7.43, 6.273, 2.483], [2.805, 4.354, 10.428], [4.496, 9.995, 6.219], [6.558, 3.975, 6.719], [9.387, 8.581, 8.804], [3.903, 4.897, 7.875], [9.319, 9.496, 1.712], [4.516, 7.532, 7.166], [0.425, 1.754, 6.165], [0.487, 2.784, 3.481], [7.216, 10.861, 1.942], [2.843, 0.542, 5.749], [8.195, 7.419, 0.025], [5.078, 8.358, 1.655], [2.862, 3.161, 4.816], [6.523, 6.826, 5.761], [4.852, 6.171, 0.24], [10.805, 6.488, 8.625], [5.192, 0.77, 8.932], [3.243, 6.969, 9.456], [1.878, 8.091, 6.864], [4.945, 8.413, 4.365], [2.302, 7.294, 1.047], [4.61, 9.029, 9.84], [1.247, 1.87, 1.096], [0.455, 0.024, 4.489], [4.194, 5.053, 5.47], [9.611, 3.635, 7.703], [10.454, 10.433, 10.619], [2.681, 9.736, 0.137], [9.109, 10.672, 4.431], [1.263, 6.328, 3.876], [8.738, 1.993, 5.764], [5.962, 5.852, 8.744], [2.361, 8.965, 4.282], [1.229, 4.772, 6.635], [10.871, 9.935, 6.894], [0.414, 4.257, 0.908], [5.123, 10.759, 3.28]], "Ti": [[9.09, 6.629, 9.319], [10.617, 10.27, 2.999], [7.442, 10.353, 3.812], [0.14, 8.314, 7.83], [10.688, 2.66, 1.795], [2.846, 4.091, 6.544], [5.866, 8.569, 6.102], [6.266, 1.84, 10.105], [5.853, 7.515, 3.061], [3.762, 10.865, 10.171]], "Zr": [[10.237, 5.302, 6.83], [8.778, 0.355, 0.695], [0.936, 5.954, 1.809]]}}, "structure_relaxed_by_dft": {"cubic_cell_side_angstrom": 11.039, "positions_angstrom": {"Nb": [[3.928, 7.902, 0.251], [8.514, 4.926, 3.425], [3.254, 8.43, 8.24], [8.852, 7.647, 1.712], [1.634, 1.669, 4.513], [4.496, 5.08, 9.816], [8.069, 9.936, 8.632], [5.658, 5.59, 6.915], [7.081, 2.504, 5.435], [1.704, 2.842, 10.618], [10.149, 0.437, 6.014], [9.393, 3.285, 9.549], [0.7, 9.235, 0.146], [5.787, 1.249, 2.119], [4.16, 0.842, 7.264], [4.014, 4.376, 3.53], [3.707, 10.284, 4.452], [0.941, 7.835, 4.873]], "O": [[9.949, 6.184, 2.455], [6.677, 9.063, 7.869], [6.954, 1.379, 3.879], [2.717, 0.64, 3.37], [5.345, 3.428, 10.138], [5.651, 1.492, 6.284], [10.82, 7.613, 0.659], [10.035, 0.9, 2.287], [4.868, 0.719, 0.522], [8.503, 6.143, 7.817], [3.233, 2.435, 7.422], [9.47, 5.093, 5.005], [8.787, 0.136, 7.52], [0.968, 9.92, 1.904], [2.753, 1.415, 9.996], [9.654, 2.152, 0.125], [10.657, 8.532, 3.82], [5.027, 5.868, 3.136], [9.16, 3.581, 2.411], [7.504, 8.559, 3.124], [7.022, 3.989, 4.182], [2.64, 4.75, 2.447], [1.249, 8.746, 9.283], [0.343, 2.949, 9.415], [4.866, 2.843, 2.721], [3.169, 10.43, 8.362], [7.719, 2.391, 9.237], [6.944, 9.912, 5.445], [7.064, 1.997, 0.835], [9.079, 4.94, 10.244], [7.548, 10.869, 10.167], [10.694, 7.312, 6.238], [7.469, 6.298, 2.503], [2.819, 4.373, 10.455], [4.518, 10.035, 6.244], [6.552, 3.993, 6.707], [9.415, 8.604, 8.796], [3.897, 4.939, 7.903], [9.337, 9.537, 1.747], [4.529, 7.585, 7.189], [0.431, 1.725, 6.193], [0.522, 2.776, 3.498], [7.234, 10.901, 1.954], [2.869, 0.534, 5.756], [8.234, 7.477, 0.027], [5.057, 8.363, 1.685], [2.872, 3.176, 4.83], [6.548, 6.863, 5.799], [4.859, 6.202, 0.241], [10.848, 6.508, 8.659], [5.202, 0.787, 8.963], [3.27, 7.008, 9.491], [1.894, 8.133, 6.88], [4.968, 8.451, 4.387], [2.286, 7.339, 1.023], [4.611, 9.077, 9.888], [1.232, 1.851, 1.074], [0.448, 0.038, 4.486], [4.199, 5.081, 5.494], [9.633, 3.643, 7.737], [10.477, 10.455, 10.663], [2.68, 9.778, 0.124], [9.137, 10.7, 4.447], [1.256, 6.362, 3.882], [8.77, 1.975, 5.782], [5.974, 5.868, 8.758], [2.378, 8.989, 4.281], [1.239, 4.775, 6.66], [10.888, 9.931, 6.871], [0.449, 4.253, 0.925], [5.148, 10.809, 3.307]], "Ti": [[9.136, 6.643, 9.342], [10.656, 10.288, 3.01], [7.467, 10.38, 3.807], [0.141, 8.341, 7.837], [10.744, 2.648, 1.832], [2.865, 4.102, 6.572], [5.904, 8.614, 6.141], [6.268, 1.863, 10.151], [5.861, 7.525, 3.087], [3.77, 10.935, 10.219]], "Zr": [[10.277, 5.307, 6.851], [8.813, 0.364, 0.705], [0.939, 5.979, 1.808]]}}, "run_times": ["melt and quench on the learned potential PET-MAD-S 1.6 (with VASP's single points, to correct its pressure), 6 runs (102 atoms): 7,778 to 8,838 s each on 4 vCPUs (AMD EPYC).", "r²SCAN+rVV10 relaxation in VASP, 6 runs (102 atoms): 632 to 2,081 s each on 16 vCPUs (AMD EPYC).", "r²SCAN response to a field in VASP, 4 runs (102 atoms): 1,855 to 3,014 s each on 16 vCPUs (AMD EPYC, Intel Xeon).", "r²SCAN+rVV10 force constants in VASP, 4 runs (102 atoms): 628 to 1,128 s each on 16 vCPUs (AMD EPYC, Intel Xeon).", "r²SCAN+rVV10 elastic constants in VASP, 6 runs (102 atoms): 1,216 to 1,937 s each on 16 vCPUs (AMD EPYC, Intel Xeon).", "HSE06 levels in VASP, 4 runs (102 atoms): 325 to 398 s each on 16 vCPUs (AMD EPYC).", "r²SCAN optical spectrum in VASP, 4 runs (102 atoms): 953 to 1,189 s each on 16 vCPUs (AMD EPYC, Intel Xeon).", "r²SCAN response to a field in VASP (again, by damped steps, as the Born charges had missed their sum rule) (102 atoms): 5,232 s on 16 vCPUs (Intel Xeon)."]}